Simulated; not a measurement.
{"formula": "SrAg2GeTe4", "space_group": "I222", "property": "orbital make-up of the electronic states", "method": {"name": "r²SCAN+rVV10, with Löwdin's projections of the states", "program": "our DFT code", "known_error": "In our tests on 61 crystals, our DFT code and VASP agreed within 0.05 eV on a centre and 1 point on a share nine times in ten, but another choice of orbitals often changes a share by 10 to 60% of itself, and typically moves a centre by 0.1 eV, or by 0.3 for an early metal's d and 0.7 for a metal's p."}, "notes": ["Our DFT code projects the states on free atoms' orbitals, made orthogonal by Löwdin's method, and our own script averages over energy, so counts and shares are approximate.", "A shell's centre is the mean energy of the middle 80% of its filled states, over all its element's atoms, and its marks are the means around their 10% and 90% points. Its count includes its share of the bonds, so a formally empty shell has one too.", "Energies are from the Fermi level, and states are counted down to −12 eV, or −17 for Ge 4s, Ge 4p, Te 5s and Te 5p. A shell may have gaps between its marks, so its centre is a mean and needn't be a level. Weight in a distant band can pull a mark far out, and the centre too.", "Densities of states are of both spins, and are converged to about 5%, except beside narrow peaks and in dips. Those at the Fermi level are averaged over about 0.1 eV, so beside a steep edge they take in its tail.", "The rest of the states lies in shells that aren't named, such as most elements' outer s, or in no orbital, as between the atoms. Most metals' empty p shells aren't projected on, so their neighbours' counts and shares take in part of that weight.", "The empty d shell of Sr is projected on for the shares, and not for the counts.", "The d shell of Sr is wide enough to take in part of the neighbours' states, so its weight at the Fermi level can be too high.", "These states are calculated without spin–orbit coupling, which would split Te 5p.", "The remaining notes are on the crystal's structure and ground state.", "r²SCAN+rVV10 puts Cu's and Ag's filled d levels too high, so such a compound's gap is typically 0.6 to 1.1 eV too narrow, and can close."], "structure": {"cell": {"a": 7.548, "b": 7.662, "c": 8.424}, "sites": [["Ag", "4i", 0, 0, 0.3252], ["Sr", "2b", 0.5, 0, 0], ["Ge", "2d", 0, 0.5, 0], ["Te", "8k", 0.1995, 0.2999, 0.8268]], "relaxed_in": "r²SCAN+rVV10", "starting_structure": "a calculated one, made by putting other elements into a structure from the Materials Project or the Crystallography Open Database and relaxing it with the learned potential PET-OMat"}, "values": {"filled_shells": {"Ag 4d": {"electrons_per_atom": 9.9, "centre_eV": -4.64, "lower_mark_eV": -5.4, "upper_mark_eV": -3.3}, "Ge 4s": {"electrons_per_atom": 1.4, "centre_eV": -10.1, "lower_mark_eV": -13.2, "upper_mark_eV": -6.6}, "Ge 4p": {"electrons_per_atom": 2.5, "centre_eV": null, "lower_mark_eV": null, "upper_mark_eV": -2.7}, "Te 5s": {"electrons_per_atom": 1.8, "centre_eV": -11.65, "lower_mark_eV": -13.0, "upper_mark_eV": -7.3}, "Te 5p": {"electrons_per_atom": 4.6, "centre_eV": -3.13, "lower_mark_eV": -5.7, "upper_mark_eV": -1.3}}, "states_at_the_fermi_level_per_eV_per_atom": 0.057, "mean_states_per_eV_per_atom_in_ranges_from_the_fermi_level": {"−1.5 to 0 eV": 0.27, "−0.3 to 0 eV": 0.074, "0 to 0.3 eV": 0.074, "0 to 1.5 eV": 0.23}, "shares_at_the_fermi_level_percent": {"Te 5p": 60, "Ge 4s": 13, "Ag 4d": 10, "Sr 4d": 6, "Ge 4p": 2, "Te 5s": 1, "the rest": 8}, "states_at_the_fermi_level_per_eV_per_atom_of_its_element": {"Ag 4d": 0.023, "Sr 4d": 0.028, "Ge 4s": 0.058, "Ge 4p": 0.008, "Te 5s": 0.001, "Te 5p": 0.068}}, "ground_state": {"method": "r²SCAN+rVV10", "program": "our DFT code", "energy_above_hull_meV_per_atom": 27, "magnetic_order": "none"}, "notes_on_the_results": {"notes": ["Part of Ge 4p lies far down, among the s bands, which pull its lower mark down to −11.8 eV, and can pull its centre too, which comes out at −5.56 eV, so neither is given as a value.", "Within 1.5 eV of the Fermi level the density of states, per eV and atom and averaged over about 0.1 eV, is highest (0.74) at −1.45 eV. Within 1.5 eV of the Fermi level it is lowest (0.037) at +0.05 eV."]}, "run_times": {"this_property": ["Our DFT code, r²SCAN+rVV10 single point with density of states, 2 runs (8 atoms, 7×7×7 k-mesh, 12×12×12 k-mesh for the density of states): 48 to 55 s each on 16 vCPUs (AMD EPYC).", "Of these, the runs added for the analysis of the shells (methods run: r²SCAN+rVV10) used 15 vCPU-minutes.", "Of these, the runs added for the analysis of the Fermi level (methods run: r²SCAN+rVV10) used 13 vCPU-minutes.", "A calculation may also rest on runs that weren't added for it."]}}